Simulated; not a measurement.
{"formula": "Y2CBi", "space_group": "R-3m", "property": "Bader charges", "method": {"name": "r²SCAN, with Bader's analysis of the density", "program": "our DFT code", "known_error": "In our tests on over 100 crystals, our DFT code's and VASP's mean charges of an element differed by 0.01 e in the median, and by about 0.3 e at most, in perchlorates, where our DFT code's match a calculation with all the electrons."}, "notes": ["A Bader charge is not an oxidation state: in a salt it's usually smaller, and in an alloy it also counts how the atoms share the space.", "Our own script averages the atoms' charges, and gives any maximum of the density on a bond between two like atoms of a non-metal or metalloid to those atoms.", "Electrons between the atoms, as in an electride, count as an atom's unless the density has a maximum there.", "The values leave out spin–orbit coupling."], "structure": {"cell": {"a": 3.697, "c": 23.132}, "sites": [["Y", "6c", 0, 0, 0.2764], ["C", "3a", 0, 0, 0], ["Bi", "3b", 0, 0, 0.5]], "relaxed_in": "r²SCAN", "starting_structure": "a calculated one from the Alexandria database"}, "values": {"mean_charges_e": {"Y": 1.71, "C": -2.34, "Bi": -1.08}, "mean_basin_volumes_Å3": {"Y": 15.8, "C": 21.2, "Bi": 38.4}}, "ground_state": {"method": "r²SCAN", "program": "our DFT code", "energy_above_hull_meV_per_atom": 67, "magnetic_order": "none"}, "run_times": {"this_property": ["Our DFT code, r²SCAN single point with Bader charges (4 atoms, 2,700 k-points): 17 s on 4 vCPUs (AMD EPYC)."]}}